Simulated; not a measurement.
{"formula": "LiDyS2", "space_group": "R-3m", "property": "electronic permittivity and Born charges", "method": {"name": "HSE06 perturbation theory, with the ions held, on the structure from r²SCAN", "program": "our DFT code", "known_error": "In our tests of HSE06 on 19 crystals without moments, the electronic permittivity was typically 2% from the measured one, and at worst 35% too low, but no tested crystal had 4f in the core."}, "notes": ["The indices and the reflectance, at normal incidence, hold well below the gap and above the vibrations, and the polarisability is by Clausius and Mossotti's relation. A single permittivity is a mean over directions, and the single index and the reflectance follow from the mean electronic permittivity. The principal indices are listed lowest first, and the birefringence is their spread.", "Tensors have x along a and y in the plane of a and b, and a Born tensor is that of the atom at its site's listed position, with a row for each direction of the field.", "The structure's stability wasn't tested in HSE06.", "The remaining notes are on the crystal's structure and ground state.", "Dy is calculated as trivalent, with its 4f electrons held in the core, so their moment and levels are left out. Its PAW file is pslibrary's, regenerated with an added f projector that was set by agreement with VASP.", "The gap in r²SCAN is usually too narrow, but the 4f levels that are left out, above all Pr's and Tb's, can really lie inside a wide gap, and make the real one narrower still."], "caution": "The crystal's structure or ground state is in some doubt; see the notes after the results.", "structure": {"cell": {"a": 3.903, "c": 18.51}, "sites": [["Li", "3a", 0, 0, 0], ["Dy", "3b", 0, 0, 0.5], ["S", "6c", 0, 0, 0.2498]], "relaxed_in": "r²SCAN", "starting_structure": "a calculated one from the Materials Project"}, "values": {"electronic_permittivity": 5.22, "refractive_index": 2.29, "principal_refractive_indices": [2.16, 2.345, 2.345], "birefringence": 0.185, "reflectance_below_the_gap": 0.153, "electronic_polarisability_Å3_per_formula_unit": 11.4, "electronic_permittivity_tensor": [[5.5, 0, 0], [0, 5.5, 0], [0, 0, 4.67]], "born_charges_e": [{"site": "Li", "mean": 1.38, "tensor": [[1.24, 0, 0], [0, 1.24, 0], [0, 0, 1.66]]}, {"site": "Dy", "mean": 3.57, "tensor": [[4.15, 0, 0], [0, 4.15, 0], [0, 0, 2.4]]}, {"site": "S", "mean": -2.47, "tensor": [[-2.69, 0, 0], [0, -2.69, 0], [0, 0, -2.03]]}]}, "ground_state": {"method": "r²SCAN", "program": "our DFT code", "energy_above_hull_meV_per_atom": 0, "magnetic_order_without_4f_moments": "none"}, "notes_on_the_results": {"notes": ["The remaining notes are on the crystal's structure and ground state.", "Only estimates put some other structures of this formula higher, so one may still be lower. They rest partly on a stored DFT result in VASP's r²SCAN, shifted by a fit to the scale of our DFT code's r²SCAN, and partly on a structure that a learned potential relaxed, and DFT didn't."]}, "run_times": {"this_property": ["Our DFT code, HSE06 single point (4 atoms, 32 k-points): 9 s on 16 vCPUs (AMD EPYC).", "Our DFT code, HSE06 DFPT permittivity and Born charges with their ground state (4 atoms, 32 k-points, 256-point k-mesh for the field's response in a reduced basis, 400-point k-mesh for the sum of the electric susceptibility, 3×3×3 k-mesh for the exact exchange in that response): 3.2 min on 16 vCPUs (AMD EPYC).", "Together these used 53 vCPU-minutes."]}}